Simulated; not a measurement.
{"formula": "HfCuGe2", "space_group": "P4/nmm", "property": "shifts of the vibrations at Γ with pressure", "method": {"name": "harmonic modes at Γ, from force constants by perturbation theory in r²SCAN, in cells with 2% less and more volume, with the shape and atoms relaxed", "program": "The DFT code, with our own scripts for the modes and their slopes", "known_error": "In our only test on a metal, Sb, the slope was nearly twice the measured one, while in 14 insulators without moments, half of 62 measured slopes, all under 10 cm⁻¹ per GPa, were met within 0.4."}, "notes": ["A Grüneisen parameter is −d ln ν/d ln V, and a slope is that times the frequency over the bulk modulus, both at zero pressure and 0 K.", "In our tests, two codes' Grüneisen parameters differed by up to 0.15 for lines above 170 cm⁻¹, and mostly by up to 0.4 for those from 90 to 150, and none under 90 was compared. For a line near 90 cm⁻¹ that pressure softens fast, they were −5.9 and −4.4.", "In our tests on 20 non-magnetic metals in r²SCAN, 1.5 times the k-points along each axis changed the highest line's Grüneisen parameter by 3% or less in 18, and by 10 and 14% in the other two.", "The k-points can move a metal's low modes far: in our tests a denser mesh raised one by half in one metal, and made a large imaginary one real in another.", "The values leave out spin–orbit coupling."], "caution": "Some of these results are doubtful; see the notes after them.", "structure": {"origin_choice": 2, "cell": {"a": 3.766, "c": 9.101}, "sites": [["Hf", "2c", 0.25, 0.25, 0.2627], ["Cu", "2a", 0.75, 0.25, 0], ["Ge", "2b", 0.75, 0.25, 0.5], ["Ge", "2c", 0.25, 0.25, 0.8258]], "relaxed_in": "r²SCAN", "starting_structure": "a calculated one from the Materials Project"}, "values": {"highest_mode_slope_cm-1_per_GPa": 3.3, "highest_mode_gruneisen_parameter": 1.79, "least_gruneisen_parameter_of_modes_from_50_cm-1": 1.24, "modes": [{"frequency_cm-1": 86, "symmetry": "Eg", "allowed_in": "Raman", "gruneisen_parameter": 1.8, "slope_cm-1_per_GPa": 1.2, "kinetic_energy_and_motion": "Hf 73%, Ge 22%"}, {"frequency_cm-1": 99, "symmetry": "Eu", "allowed_in": "infrared", "gruneisen_parameter": 2.0, "slope_cm-1_per_GPa": 1.5, "kinetic_energy_and_motion": "Ge 81%, Cu 17%"}, {"frequency_cm-1": 117, "symmetry": "A2u", "allowed_in": "infrared", "gruneisen_parameter": 1.6, "slope_cm-1_per_GPa": 1.5, "kinetic_energy_and_motion": "Ge 47%, Hf 30%, Cu 23%"}, {"frequency_cm-1": 131, "symmetry": "A1g", "allowed_in": "Raman", "gruneisen_parameter": 2.0, "slope_cm-1_per_GPa": 2.0, "kinetic_energy_and_motion": "Hf 97%"}, {"frequency_cm-1": 131, "symmetry": "Eu", "allowed_in": "infrared", "gruneisen_parameter": 2.2, "slope_cm-1_per_GPa": 2.2, "kinetic_energy_and_motion": "Cu 51%, Hf 41%"}, {"frequency_cm-1": 156, "symmetry": "B1g", "allowed_in": "Raman", "gruneisen_parameter": 1.9, "slope_cm-1_per_GPa": 2.2, "kinetic_energy_and_motion": "Ge 66%, Cu 34%"}, {"frequency_cm-1": 160, "symmetry": "Eg", "allowed_in": "Raman", "gruneisen_parameter": 2.1, "slope_cm-1_per_GPa": 2.6, "kinetic_energy_and_motion": "Cu 49%, Ge 38%"}, {"frequency_cm-1": 164, "symmetry": "B1g", "allowed_in": "Raman", "gruneisen_parameter": 1.8, "slope_cm-1_per_GPa": 2.3, "kinetic_energy_and_motion": "Cu 66%, Ge 34%; stretches Cu–Ge"}, {"frequency_cm-1": 169, "symmetry": "Eg", "allowed_in": "Raman", "gruneisen_parameter": 2.4, "slope_cm-1_per_GPa": 3.0, "kinetic_energy_and_motion": "Ge 80%"}, {"frequency_cm-1": 174, "symmetry": "A1g", "allowed_in": "Raman", "gruneisen_parameter": 1.24, "slope_cm-1_per_GPa": 1.6, "kinetic_energy_and_motion": "Ge 97%; stretches Cu–Ge"}, {"frequency_cm-1": 182, "symmetry": "A2u", "allowed_in": "infrared", "gruneisen_parameter": 1.88, "slope_cm-1_per_GPa": 2.6, "kinetic_energy_and_motion": "Ge 70%, Hf 19%"}, {"frequency_cm-1": 218, "symmetry": "A2u", "allowed_in": "infrared", "gruneisen_parameter": 1.77, "slope_cm-1_per_GPa": 3.0, "kinetic_energy_and_motion": "Cu 49%, Ge 45%; stretches Cu–Ge"}, {"frequency_cm-1": 227, "symmetry": "Eu", "allowed_in": "infrared", "gruneisen_parameter": 1.68, "slope_cm-1_per_GPa": 2.9, "kinetic_energy_and_motion": "Ge 74%, Cu 16%; stretches Cu–Ge"}, {"frequency_cm-1": 238, "symmetry": "Eg", "allowed_in": "Raman", "gruneisen_parameter": 1.79, "slope_cm-1_per_GPa": 3.3, "kinetic_energy_and_motion": "Ge 60%, Cu 32%; stretches Cu–Ge"}], "bulk_modulus_GPa": 131, "percent_change_of_axes_for_1_percent_of_volume": {"a": 0.3, "c": 0.4}}, "ground_state": {"method": "r²SCAN", "program": "dft", "energy_above_hull_meV_per_atom": 0, "magnetic_order": "none"}, "notes_on_the_results": {"notes": ["If it's really a metal, free electrons largely hide the infrared lines.", "A separate calculation of its harmonic spectrum, by frozen waves, found no imaginary mode at its own wavevectors."]}, "run_times": {"this_property": ["r²SCAN relaxation in a fixed cell, 7 runs (8 atoms, 726 k-points): from 7 s (1 step) to 17 s (4 steps) on 16 vCPUs (AMD EPYC), summing to 79 s.", "r²SCAN DFPT Γ-point phonons with their ground state, 3 runs (8 atoms, 726 k-points): 7.2 to 7.7 min each on 16 vCPUs (AMD EPYC), summing to 22 min.", "Together these used 6.3 vCPU-hours."]}}